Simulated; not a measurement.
{"formula": "Ni(VO)2(PO4)2", "space_group": "P2_1/c", "property": "lattice thermal conductivity", "of": {"temperature_K": 600}, "method": {"name": "the phonons' Boltzmann equation with three-phonon, four-phonon and isotope scattering but none by spins, and wave-like tunnelling between branches, on forces from r²SCAN+U", "program": "The DFT code, phono3py 4.13 and FourPhonon 1.3, with our own scripts for the force constants", "known_error": "In our test of r²SCAN near 300 K on 44 crystals that are bonded in three dimensions, it lay typically 13% above single crystals' measured values and 50% above polycrystals', and one in ten was off by a factor of 2. None of those was a metal or a magnet, or held hydrogen."}, "notes": ["The crystal is taken as perfectly ordered, and any mixing of its elements on one kind of site, as in a solid solution, would usually lower the conductivity, and greatly if their masses differ widely.", "The conductivity is a mean over directions, for the perfect lattice as it is at 0 K, whether or not that survives to this temperature.", "The force constants were fitted to the forces in 36 randomly displaced supercells, with Born charges found by perturbation theory with PBEsol+U, on the crystal as relaxed in that, with a U of 6.2 eV on Ni and 2.4 eV on V.", "The forces are those of the antiferromagnetic state that was calculated, at 0 K. Heat that the spins carry is left out, and so is their scattering of phonons. That scattering would lower the lattice's part, above all where the spins are disordered. In our test at 300 K, MnF₂, MnO and MnTe, and NiO and Fe₂O₃ with a U, came out at 0.7 to 1.4 times their measured conductivities, but Cr₂O₃ at 3.4 times.", "The strongest bonds set the cubic forces' share, which says little of a loosely held atom.", "The carriers' medians are weighted by the heat that each mode carries, and that of the free path needn't be the product of the other two. These medians follow whichever modes still carry the heat, so more scattering can raise them.", "Branches are counted from the lowest at each wavevector.", "The phonons' mesh has 175 wavevectors, and a listed mode's share of the heat is that of all its equivalent wavevectors together. The modes nearest Γ also stand for the longer waves that the mesh misses, so their shares, and those of the lowest frequencies, depend on the mesh. The four-phonon rates are sampled at random, so the lifetime and share of a mode that is scattered mostly that way can be far off.", "Tunnelling between branches is in the conductivity, and is left out of the shares of the heat and of the medians.", "An element's sites are numbered in the order in which the structure lists them.", "The heat capacity and the diffusivity too are the vibrations' alone.", "Wavevectors q are in the reciprocal axes of the conventional cell.", "The remaining notes are on the crystal's structure and ground state.", "In our tests on oxides, the gap in r²SCAN with a U missed measured ones by 0.5 eV on average, and was about as often too wide as too narrow.", "r²SCAN+U can choose the wrong magnetic order, or give one to a crystal that really has none."], "values": {"conductivity_W_per_m_K": 3.1, "conductivity_by_axis_W_per_m_K": {"a": 3.9, "b": 3.0, "c": 2.5}, "isotopically_pure_conductivity_W_per_m_K": 3.1, "conductivity_in_100_nm_grains_W_per_m_K": 2.6, "conductivity_by_axis_within_one_100_nm_grain_W_per_m_K": {"a": 3.1, "b": 2.5, "c": 2.2}, "frequency_below_which_heat_is_carried_in_100_nm_grains_cm-1": {"50%": 83, "90%": 401}, "percent_of_heat_by_the_lowest_three_branches_in_100_nm_grains": 64, "lattice_thermal_diffusivity_mm2_per_s": 0.98, "isochoric_heat_capacity_MJ_per_m3_K": 3.19, "heat_carriers": {"median_free_path_nm": 16, "median_speed_km_per_s": 3.6, "median_lifetime_ps": 3.8, "percent_of_heat_capacity_that_carries_half_the_heat": 0.48}, "frequency_below_which_heat_is_carried_cm-1": {"50%": 71, "90%": 337}, "percent_of_heat_by_frequency_cm-1": {"0 to 100": 70, "100 to 200": 14, "200 to 300": 5, "300 to 400": 3, "400 to 500": 1, "500 to 600": 0, "600 to 700": 1, "700 to 800": 0, "800 to 900": 3, "over 900": 2}, "percent_of_heat_by_branch": {"1": 23, "2": 32, "3": 16, "4": 2, "5": 1, "6": 1, "7 to 90": 25}, "modes_that_carry_the_most_heat": [{"branch": 2, "at": "q = (1/7, 0, 0)", "equivalent_wavevectors": 2, "frequency_cm-1": 32, "speed_km_per_s": 4.2, "lifetime_ps": 37, "percent_of_heat": 5.5}, {"branch": 3, "at": "q = (1/7, 0, 0)", "equivalent_wavevectors": 2, "frequency_cm-1": 64, "speed_km_per_s": 7.8, "lifetime_ps": 8.6, "percent_of_heat": 4.6}, {"branch": 1, "at": "q = (1/7, 0, 0)", "equivalent_wavevectors": 2, "frequency_cm-1": 28, "speed_km_per_s": 3.6, "lifetime_ps": 32, "percent_of_heat": 3.6}, {"branch": 2, "at": "q = (0, 1/5, 0)", "equivalent_wavevectors": 2, "frequency_cm-1": 40, "speed_km_per_s": 4.3, "lifetime_ps": 17, "percent_of_heat": 3.6}, {"branch": 1, "at": "q = (0, 0, 1/5)", "equivalent_wavevectors": 2, "frequency_cm-1": 32, "speed_km_per_s": 3.6, "lifetime_ps": 21, "percent_of_heat": 3.1}, {"branch": 2, "at": "q = (0, 1/5, 1/5)", "equivalent_wavevectors": 4, "frequency_cm-1": 49, "speed_km_per_s": 3.8, "lifetime_ps": 11, "percent_of_heat": 3.0}, {"branch": 2, "at": "q = (1/7, 1/5, 0)", "equivalent_wavevectors": 4, "frequency_cm-1": 52, "speed_km_per_s": 4.2, "lifetime_ps": 8.1, "percent_of_heat": 2.6}, {"branch": 1, "at": "q = (0, 1/5, 0)", "equivalent_wavevectors": 2, "frequency_cm-1": 37, "speed_km_per_s": 3.9, "lifetime_ps": 14, "percent_of_heat": 2.4}], "heat_capacity_weighted_anharmonic_linewidth_percent_of_frequency": 3.3, "cubic_forces_at_classical_thermal_displacements_percent_of_harmonic": 19, "four_phonon_percent_of_heat_carrying_phonons_scattering": 16, "tunnelling_percent_of_conductivity": 23}, "structure": {"cell": {"a": 6.331, "b": 7.277, "c": 7.358, "beta": 89.92}, "sites": [["Ni", "2a", 0, 0, 0], ["V", "4e", 0.2568, 0.22, 0.3298], ["P", "4e", 0.2516, 0.6232, 0.127], ["O", "4e", 0.0585, 0.7469, 0.6211], ["O", "4e", 0.2224, 0.0042, 0.794], ["O", "4e", 0.2287, 0.1596, 0.1141], ["O", "4e", 0.2615, 0.5088, 0.9542], ["O", "4e", 0.4454, 0.7458, 0.1467]], "relaxed_in": "r²SCAN+U (U = 2.4 eV on Ni and 1 eV on V)", "starting_structure": "a calculated one from the Materials Project"}, "ground_state": {"method": "r²SCAN+U", "program": "dft", "energy_above_hull_meV_per_atom": 0, "magnetic_order": "antiferromagnetic"}, "notes_on_the_results": {"notes": ["The conductivity would be 18% higher without four-phonon scattering, and unchanged in the relaxation-time approximation.", "Our own correction for the longest sound waves, which phono3py's mesh samples poorly, gives 14% of the conductivity.", "The grains' walls are taken to scatter every phonon. The conductivity in grains includes 0.71 W/(m K) of tunnelling, which was calculated again with the walls' scattering added to the modes' widths. The values by axis within one grain include tunnelling.", "Tunnelling isn't calculated again for the mean values without four-phonon scattering and with one isotope of each element, but is held at 0.70 W/(m K).", "By the fitted force constants, the lowest optical mode at Γ is 107 cm⁻¹, with 93% of its kinetic energy on O (50% on O4 and 20% on O5); and the lowest mode of the waves that double the cell, at q = (1/2, 0, 0), is 72 cm⁻¹, moving the atoms mostly along c, with 40% of its kinetic energy on O (12% on O2 and 11% on O4), 26% on V, 21% on Ni and 13% on P. A mode can be low because its atoms are heavy, so these shares needn't show which atom is held most loosely.", "A separate calculation of its harmonic spectrum, by frozen waves, found no imaginary mode at its own wavevectors."]}, "run_times": {"this_property": ["Drawing of randomly displaced supercells: 6 s on 4 vCPUs (AMD EPYC).", "r²SCAN+U single point, 40 runs (spin-polarised): from 1.7 min (180 atoms, 4 k-points) to 14 min (300 atoms, 8 k-points) on 16 vCPUs, summing to 3.2 h.", "PBEsol+U single point, 3 runs (60 atoms, spin-polarised): from 14 s (18 k-points) to 25 s (60 k-points) on 16 vCPUs (AMD EPYC), summing to 57 s.", "PBEsol+U search for the lowest filling of the orbitals (60 atoms, 4 k-points, spin-polarised, light settings): 2.5 min on 4 vCPUs (AMD EPYC).", "PBEsol+U relaxation (60 atoms, 18 k-points, spin-polarised, 6 steps): 37 s on 16 vCPUs (AMD EPYC).", "PBEsol+U single point with band energies, 3 runs (60 atoms, 60 k-points, spin-polarised): from 47 s (bands at 30 k-points) to 58 s (bands at 46 k-points) on 16 vCPUs (AMD EPYC), summing to 2.7 min.", "PBEsol+U DFPT permittivity and Born charges with their ground state (60 atoms, 24 k-points, further k-points of its own for the field's response, spin-polarised): 3.0 min on 16 vCPUs (AMD EPYC).", "phono3py and FourPhonon, phonon Boltzmann transport with three-phonon scattering and randomly sampled four-phonon processes, after a fit of force constants to given forces (30 atoms, 175 three-phonon q-points): 11 min on 16 vCPUs (AMD EPYC).", "Together these used 57 vCPU-hours."]}}